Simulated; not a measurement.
{"formula": "BaZrO3", "space_group": "Pm-3m", "property": "relaxed structure and ground state", "method": {"name": "PBE", "program": "VASP 6.6.1", "in_general": "The crystal is relaxed with density functional theory in VASP, a plane-wave PAW code, using PBE, a GGA functional, with spin. DFT starts from a learned potential's guess (PET-MAD or PET-OMat) where that lies near the starting structure, and from the starting structure too where the guess goes far. A few collinear magnetic orders are tried wherever a moment survives, and the relaxation keeps the starting symmetry unless such an order lowers it. All this is at 0 K, for perfectly ordered crystals, without zero-point energy, spin–orbit coupling, a Hubbard U or long-range dispersion forces. VASP gives the energies, forces and stresses, and our own optimiser moves the atoms and the cell, with the stress corrected for the finite cutoff."}, "structure": {"cell": {"a": 4.227}, "sites": [["Ba", "1a", 0, 0, 0], ["Zr", "1b", 0.5, 0.5, 0.5], ["O", "3c", 0, 0.5, 0.5]], "relaxed_in": "PBE", "starting_structure": "a measured one from the Crystallography Open Database", "before_relaxation": {"space_group": "Pm-3m", "cell": {"a": 4.191}, "sites": [["Ba", "1a", 0, 0, 0], ["Zr", "1b", 0.5, 0.5, 0.5], ["O", "3c", 0, 0.5, 0.5]]}}, "values": {"volume_Å3_per_atom": 15.1, "density_g_per_cm3": 6.08, "formation_energy_eV_per_atom": -3.286, "band_gap_eV": 3.17, "least_direct_gap_eV": 3.4, "magnetic_order": "none"}, "measured": ["Measured at an unlisted temperature: a = 4.191 Å (Levin et al., Journal of Solid State Chemistry 175, 170, 2003; COD 1532743). The relaxed volume is 2.6% larger."], "notes_on_the_results": {"notes": ["Relaxed BaZrO₃: space group Pm-3m, 5 atoms in the primitive cell, 15.10 Å³ per atom, 6.08 g/cm³", "Neighbours: Ba has 12 O at 2.99 Å [BaO₁₂ cuboctahedron]. Zr has 6 O at 2.11 Å [ZrO₆ octahedron]. O has 2 Zr at 2.11 Å (180° apart) and 4 Ba at 2.99 Å. The shortest Ba–Zr distance is 3.66 Å.", "Formation energy: −3.286 eV per atom, from bcc Ba (space group Im-3m), hcp Zr (space group P6_3/mmc) and O₂ molecules.", "Magnetism: no moments survive from a start with parallel spins.", "Band gap (PBE): 3.17 eV, indirect, from R to Γ. The least direct gap is 3.40 eV, at Γ."]}, "run_times": {"this_calculation": ["VASP, PBE single point, 2 runs (5 atoms): 14 s (54 k-points, spin-polarised, light settings) and 15 s (256 k-points) on 16 vCPUs (AMD EPYC).", "The learned potential PET-OMat, finite-difference Hessian to precondition DFT's relaxation (5 atoms): 10 s on 4 vCPUs (AMD EPYC).", "VASP, PBE relaxation (5 atoms, 54 k-points, 2 steps): 18 s on 16 vCPUs (AMD EPYC).", "VASP, PBE single point with band energies (5 atoms, 128 k-points, bands at 52 k-points): 25 s on 16 vCPUs (AMD EPYC).", "Together these used 20 vCPU-minutes."]}}